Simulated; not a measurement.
{"formula": "MgAgGa", "space_group": "I4mm", "property": "Bader charges", "method": {"name": "r²SCAN, with Bader's analysis of the density", "program": "our DFT code", "known_error": "In our tests on over 100 crystals, our DFT code's and VASP's mean charges of an element differed by 0.01 e in the median, and by about 0.3 e at most, in perchlorates, where our DFT code's match a calculation with all the electrons."}, "notes": ["A Bader charge is not an oxidation state: in a salt it's usually smaller, and in an alloy it also counts how the atoms share the space.", "Our own script averages the atoms' charges, and gives any maximum of the density on a bond between two like atoms of a non-metal or metalloid to those atoms.", "Electrons between the atoms, as in an electride, count as an atom's unless the density has a maximum there."], "values": {"mean_charges_e": {"Mg": 1.56, "Ag": -0.91, "Ga": -0.65}, "mean_basin_volumes_Å3": {"Mg": 6.2, "Ag": 24.4, "Ga": 22.6}}, "structure": {"cell": {"a": 3.524, "c": 8.569}, "sites": [["Mg", "2a", 0, 0, 0], ["Ag", "2a", 0, 0, 0.3325], ["Ga", "2a", 0, 0, 0.6708]], "relaxed_in": "r²SCAN", "starting_structure": "a calculated one from the Alexandria database"}, "ground_state": {"method": "r²SCAN", "program": "our DFT code", "energy_above_hull_meV_per_atom": 59, "magnetic_order": "none"}, "notes_on_the_results": {"notes": ["The remaining notes are on the crystal's structure and ground state.", "The crystal lies 59 meV per atom above another structure of this formula, one built by analogy with a form of MgAuGa, in space group P-62m."]}, "run_times": {"this_property": ["Our DFT code, r²SCAN single point with Bader charges (3 atoms, 4,000 k-points): 37 s on 4 vCPUs (Intel Xeon)."]}}